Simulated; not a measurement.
{"formula": "BaGa2B2O7", "space_group": "Cmcm", "property": "Seebeck coefficient against doping and temperature", "of": {"carriers": "holes"}, "method": {"name": "Boltzmann equation at a constant relaxation time, on r²SCAN's bands with spin–orbit coupling", "program": "The DFT code and BoltzTraP2 26.3.1"}, "notes": ["BoltzTraP2 interpolated the bands from 74 k-points that symmetry leaves distinct, and misses further points near the edges by about 4 meV.", "Each mass is that of one parabolic band with as many holes and the same conductivity or Seebeck coefficient.", "The values without an axis are for grains of all orientations side by side.", "While one sign of carrier conducts, the coefficient depends on how the relaxation time changes with energy, and not on its length. The second set of values has scattering in proportion to the density of states, which in doped crystals missed measurements by more, nearly always falling short, and sometimes had the wrong sign.", "Doping only moves the Fermi level in the static crystal's bands, which is crude at 10²¹ per cm³. Phonon drag and polarons are left out, and whether the crystal can be so doped or so heated isn't calculated.", "The remaining notes are on the crystal's structure and ground state.", "The gap in r²SCAN is typically 20 to 30% too narrow, by our tests."], "caution": "Some of these results are doubtful; see the notes after them.", "structure": {"cell": {"a": 11.707, "b": 8.73, "c": 5.81}, "sites": [["Ba", "4c", 0, 0.195, 0.25], ["Ga", "8g", 0.2085, 0.9191, 0.25], ["B", "8g", 0.1114, 0.6067, 0.25], ["O", "4c", 0, 0.6662, 0.25], ["O", "8e", 0.1336, 0, 0], ["O", "8g", 0.1336, 0.4531, 0.25], ["O", "8g", 0.1989, 0.7082, 0.25]], "relaxed_in": "r²SCAN", "starting_structure": "a measured one from the Crystallography Open Database"}, "values": {"net_doping_per_cm3": [1e+18, 1e+19, 1e+20, 1e+21], "seebeck_coefficient_microvolt_per_K": {"300 K": [744, 545, 347, 150], "600 K": [797, 599, 400, 202], "900 K": [833, 635, 437, 239]}, "seebeck_coefficient_with_scattering_by_density_of_states_microvolt_per_K": {"300 K": [713, 515, 318, 128], "600 K": [780, 581, 383, 187], "900 K": [820, 622, 423, 226]}, "seebeck_coefficient_by_axis_microvolt_per_K": {"a": {"300 K": [743, 544, 346, 151], "600 K": [807, 609, 410, 214], "900 K": [849, 651, 453, 256]}, "b": {"300 K": [728, 530, 331, 130], "600 K": [777, 578, 380, 180], "900 K": [820, 621, 423, 226]}, "c": {"300 K": [788, 590, 391, 194], "600 K": [827, 628, 430, 228], "900 K": [844, 646, 447, 246]}}, "conductivity_over_relaxation_time_1e18_per_ohm_m_s": {"300 K": [0.0064, 0.064, 0.63, 5.6], "600 K": [0.0042, 0.042, 0.42, 3.8], "900 K": [0.0032, 0.032, 0.31, 2.9]}, "conductivity_over_relaxation_time_by_axis_1e18_per_ohm_m_s": {"a": {"300 K": [0.0035, 0.035, 0.34, 3.0], "600 K": [0.0024, 0.024, 0.23, 2.2], "900 K": [0.0019, 0.019, 0.19, 1.8]}, "b": {"300 K": [0.012, 0.12, 1.1, 9.7], "600 K": [0.0066, 0.066, 0.65, 5.7], "900 K": [0.0046, 0.045, 0.45, 4.1]}, "c": {"300 K": [0.0041, 0.041, 0.41, 4.2], "600 K": [0.0037, 0.037, 0.37, 3.6], "900 K": [0.0031, 0.031, 0.3, 2.9]}}, "fermi_level_below_the_valence_band_top_eV": {"300 K": [-0.17, -0.11, -0.05, 0.02], "600 K": [-0.39, -0.27, -0.15, -0.03], "900 K": [-0.63, -0.45, -0.27, -0.09]}, "conductivity_mass_in_electron_masses": {"300 K": [4.4, 4.4, 4.4, 5.0], "600 K": [6.7, 6.7, 6.7, 7.3], "900 K": [8.9, 8.9, 9.0, 9.6]}, "seebeck_mass_in_electron_masses": {"300 K": [6.9, 6.9, 6.9, 6.1], "600 K": [5.2, 5.2, 5.2, 4.9], "900 K": [4.6, 4.6, 4.6, 4.5]}, "highest_power_factor_over_relaxation_time_1e10_W_per_m_K2_s": {"300 K": 13, "600 K": 16, "900 K": 17}, "doping_at_that_power_factor_per_cm3": {"300 K": 6e+20, "600 K": 1e+21, "900 K": 1e+21}, "seebeck_coefficient_at_that_power_factor_microvolt_per_K": {"300 K": 189, "600 K": 202, "900 K": 239}, "gap_of_these_bands_eV": 4.87}, "ground_state": {"method": "r²SCAN", "program": "dft", "energy_above_hull_meV_per_atom": 0, "magnetic_order": "none"}, "notes_on_the_results": {"notes": ["The bands have a gap of 4.87 eV, against a gap of 4.87 eV without spin–orbit coupling.", "Within 0.3 eV of their top, the valence bands have maxima at a point near k = (0, 0.67, 0) (2 valleys), at Γ (one valley), at the zone-boundary point k = (1, 0, 0) (one valley, 0.06 eV lower), at the zone-boundary point k = (0.5, 0.5, 0.5) (2 valleys, 0.13 eV lower) and further off at other points. Here k is in the reciprocal axes of the conventional cell. Valleys with a barrier of under 15 meV between them count as one.", "The highest power factor is sought among the dopings of 10¹⁷ to 10²¹ per cm³ that give the coefficient the carriers' own sign, and leave the Fermi level within 0.5 eV of the gap. At 600 and 900 K it is still rising at one of those limits."], "on_the_method": {"known_error": "In our only tests with gaps over 1 eV in r²SCAN, on three oxides and TiCoSb, whose gaps reach 2.2 eV, it fell short of all 14 measured coefficients, typically by a third."}}, "run_times": {"this_property": ["r²SCAN+SOC single point with band energies, 3 runs (24 atoms, 36 k-points): from 17 s (bands at 5 k-points) to 37 s (bands at 61 k-points) on 16 vCPUs (AMD EPYC), summing to 83 s.", "BoltzTraP2, band interpolation and Boltzmann transport (24 atoms, 16 bands, 74 irreducible k-points): 7 s on 4 vCPUs (AMD EPYC).", "BoltzTraP2, band interpolation and search for valleys (24 atoms, 16 bands, 74 irreducible k-points): 4 s on 4 vCPUs (AMD EPYC).", "Together these used 23 vCPU-minutes."]}}